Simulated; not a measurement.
{"formula": "Fr3Ni2O4", "space_group": "P2_1/m", "property": "relaxed structure and formation energy", "method": {"name": "r²SCAN+U (U = 2.4 eV on Ni)", "program": "dft", "known_error": "On oxides and halides with a U in our tests, it missed measured formation enthalpies by 0.03 eV per atom and volumes by 1% on average."}, "notes": ["DFT took every step of the relaxation. No distortion of lower symmetry was looked for, except any that an order of spins or orbitals brings, so the crystal may be unstable against one.", "The values with spin–orbit coupling rest on a further run, with no atom moved and the spins started along c. All the others leave it out.", "The hull is built from a list of measured and predicted phases of these elements, in the same method. Most of those were relaxed by a learned potential and then loosely by DFT, which in a few left the potential's cell as it was.", "The energies of the metals with a U, and of O₂, F₂ and Cl₂, each have a shift that is fitted to measured formation enthalpies.", "A label such as Fr1 counts that element's sites, in the structure's order.", "The formation energy is relative to bcc Fr (a calculated form, as the solid has never been made), Ni's fitted energy and O₂'s fitted energy.", "Nearly all the compounds of Fr from which the hull is built are copies of like elements' compounds, so a missing competing phase is likelier than usual.", "Francium has no stable isotope, so this crystal is radioactive.", "In our tests on oxides, the gap in r²SCAN with a U missed measured ones by 0.5 eV on average, and was about as often too wide as too narrow.", "r²SCAN+U can choose the wrong magnetic order, or give one to a crystal that really has none.", "With a U, an order of the d orbitals can distort a crystal far more than it really does."], "caution": "Some of these results are doubtful; see the notes after them.", "values": {"formation_energy_eV_per_atom": -1.191, "energy_above_hull_meV_per_atom": 13, "band_gap_eV": 0.97, "gap_is_direct": false, "least_direct_gap_eV": 1.06, "density_g_per_cm3": 7.5, "volume_Å3_per_atom": 20.93, "magnetic_order": "ferromagnetic", "kind_of_order_is_decided_in_this_method": false, "net_moment_μB_per_formula_unit": 1.0, "formation_energy_with_spin_orbit_eV_per_atom": -1.198, "band_gap_with_spin_orbit_eV": 0.96, "dimensions_of_bonding": 3, "is_polar": false, "nearest_neighbours_Å": {"Ni–O": 1.81, "Fr–O": 2.94}, "neighbours": {"Fr1": "4 O (2 at 2.94 and 2 at 3.03 Å) [FrO₄, all to one side, with angles of 57, 59, 87 and 114°; 2 more O at 4.00 Å]", "Fr2": "6 O at 2.96 to 3.43 Å", "Ni1": "4 O (2 at 1.81 and 2 at 1.89 Å) [NiO₄ square, angles 83 to 97°]", "Ni2": "4 O at 1.89 Å [NiO₄ square, angles 80 to 100°]", "O1": "2 Ni at 1.89 Å (96° apart) and 4 Fr at 2.94 to 3.34 Å", "O2": "2 Ni at 1.81 and 1.89 Å (98° apart) and 4 Fr at 2.96 to 3.43 Å"}, "shortest_distances_of_other_pairs_Å": {"Ni–Ni": 2.8, "Fr–Ni": 3.61, "Fr–Fr": 3.66}, "lowest_mixture_of_other_formulas": [{"formula": "Fr3NiO3", "space_group": "P-1", "share_of_atoms": 0.778, "formation_energy_eV_per_atom": -1.195, "structure_is_by_analogy": true}, {"formula": "NiO", "space_group": "Fm-3m", "share_of_atoms": 0.222, "formation_energy_eV_per_atom": -1.234, "structure_is_from": "the Materials Project"}], "energy_above_that_mixture_meV_per_atom": 13}, "structure": {"cell": {"a": 6.138, "b": 11.054, "c": 6.181, "beta": 116.07}, "sites": [["Fr", "2e", 0.3048, 0.25, 0.6971], ["Fr", "4f", 0.3393, 0.5797, 0.659], ["Ni", "2a", 0, 0, 0], ["Ni", "2e", 0.9649, 0.25, 0.05], ["O", "4f", 0.1467, 0.1189, 0.2394], ["O", "4f", 0.2162, 0.6195, 0.144]], "relaxed_in": "r²SCAN+U (U = 2.4 eV on Ni)", "before_relaxation": {"source": "a guess, made by putting other elements into another crystal's structure, with its cell estimated from like compounds, by learned potentials and a fit to DFT's volumes", "space_group": "Cmcm", "cell": {"a": 6.599, "b": 10.268, "c": 11.114}, "sites": [["Fr", "4c", 0, 0.2952, 0.25], ["Fr", "8f", 0, 0.3428, 0.5781], ["Ni", "4a", 0, 0, 0], ["Ni", "4c", 0, 0.9537, 0.25], ["O", "16h", 0.1874, 0.0453, 0.6214]]}}, "notes_on_the_results": {"notes": ["Another state ties with parallel spins, which are shown by convention.", "The crystal's relaxation began in space group Cmcm with 18 atoms in the primitive cell, and didn't keep that symmetry.", "Through its 4 O, each Ni shares edges with 2 Ni. That count leaves out Fr.", "No other structure of this formula was found to lie lower.", "The magnetic order is undecided, since the lowest states are too close to rank with confidence.", "The gap depends on the order: in r²SCAN+U and on the same k-points, another state, with opposed spins and no net moment, has a gap that is 0.06 eV wider.", "Occupations of the d shells' natural orbitals, out of 1 for each spin, with U = 2.4 eV on Ni: Ni1, majority 1.00 × 3, 0.95, 0.58 and minority 1.00 × 2, 0.95, 0.44, 0.33; Ni2, majority 1.00 × 2, 0.99, 0.92, 0.37 and minority 1.00, 0.98, 0.96, 0.92, 0.37.", "The electrons with a U may settle in several states, and this is the lowest that a search found in this cell. The orbitals with a U have less symmetry than the starting structure, and the atoms were free to follow.", "The band gap is indirect, from a point near k = (0, 0.33, 0) to the zone-boundary point k = (0, 0, 0.5). Both edges of the gap belong to the minority spin. The least direct gap within one spin lies at a point near k = (0, 0.25, 0.5). Here k is in the reciprocal axes of the conventional cell."]}, "run_times": {"relaxation_and_ground_state": ["r²SCAN+U single point, 12 runs (18 atoms): from 41 s (32 k-points, light settings) to 5.1 min (24 k-points, spin-polarised) on 4 vCPUs (Intel Xeon), summing to 28 min.", "r²SCAN+U single point, 19 runs (spin-polarised): from 35 s (18 atoms, 90 k-points, light settings) to 8.3 min (36 atoms, 16 k-points, light settings) on 16 vCPUs, summing to 61 min.", "r²SCAN+U search for the lowest filling of the orbitals, 4 runs (18 atoms, spin-polarised, light settings): from 55 s to 19 min (both of those: 10 k-points) on 4 vCPUs (Intel Xeon), summing to 51 min.", "r²SCAN+U relaxation, 5 runs (18 atoms, spin-polarised): from 88 s (108 k-points, 2 steps) to 9.8 min (48 k-points, 11 steps) on 16 vCPUs, summing to 26 min.", "r²SCAN+U single point with band energies, 4 runs (18 atoms, spin-polarised): from 76 s (32 k-points, bands at 23 k-points) to 4.3 min (108 k-points, bands at 125 k-points) on 16 vCPUs (Intel Xeon), summing to 11 min.", "r²SCAN+U+SOC single point with band energies (18 atoms, 32 k-points, bands at 23 k-points): 18 min on 16 vCPUs (Intel Xeon).", "Together these used 37 vCPU-hours."]}}